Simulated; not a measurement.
{"formula": "Rb4Ru2OCl10", "space_group": "I4/mmm", "property": "electric field gradients and quadrupole couplings", "method": {"name": "r²SCAN+rVV10", "program": "dft", "known_error": "In our tests on 74 crystals, 83 quadrupole couplings of various elements lay typically 10% from the measured ones, and within 25% four times in five, though small ones can be far off."}, "notes": ["The gradients are for atoms at rest. Vzz is the tensor's principal value of largest size. A coupling is the size of eQVzz/h, for the isotope's tabulated quadrupole moment Q (Stone, IAEA, INDC(NDS)-0833, 2021). A site's number counts its element's sites in the structure's order."], "caution": "The crystal's structure or ground state is in some doubt; see the notes after the results.", "structure": {"cell": {"a": 7.265, "c": 17.068}, "sites": [["Rb", "4c", 0, 0.5, 0], ["Rb", "4d", 0, 0.5, 0.25], ["Ru", "4e", 0, 0, 0.105], ["O", "2a", 0, 0, 0], ["Cl", "4e", 0, 0, 0.2416], ["Cl", "16m", 0.2314, 0.2314, 0.1145]], "relaxed_in": "r²SCAN+rVV10", "starting_structure": "a guess, made by putting other elements into another crystal's structure, and relaxing or resizing it with learned potentials"}, "values": {"sites": {"Rb1": {"Vzz_1e21_V_per_m2": -0.78, "asymmetry": 0.23, "isotope": "87Rb", "quadrupole_coupling_size_MHz": 2.52, "highest_NQR_line_MHz": 1.27}, "Rb2": {"Vzz_1e21_V_per_m2": 0.41, "asymmetry": 0.0, "isotope": "87Rb", "quadrupole_coupling_size_MHz": 1.31, "highest_NQR_line_MHz": 0.656}, "Ru": {"Vzz_1e21_V_per_m2": 8.47, "asymmetry": 0.0, "isotope": "101Ru", "quadrupole_coupling_size_MHz": 94.2, "highest_NQR_line_MHz": 28.3}, "O": {"Vzz_1e21_V_per_m2": -1.21, "asymmetry": 0.0, "isotope": "17O", "quadrupole_coupling_size_MHz": 0.751, "highest_NQR_line_MHz": 0.225}, "Cl1": {"Vzz_1e21_V_per_m2": 14.8, "asymmetry": 0.0, "Vzz_axis": "along c (towards a neighbouring Ru)", "isotope": "35Cl", "quadrupole_coupling_size_MHz": 29.2, "highest_NQR_line_MHz": 14.6}, "Cl2": {"Vzz_1e21_V_per_m2": 18.9, "asymmetry": 0.03, "Vzz_axis": "towards a neighbouring Ru", "isotope": "35Cl", "quadrupole_coupling_size_MHz": 37.3, "highest_NQR_line_MHz": 18.7}}}, "ground_state": {"method": "r²SCAN+rVV10", "program": "dft", "energy_above_hull_meV_per_atom": 7, "magnetic_order": "none"}, "notes_on_the_results": {"notes": ["By Löwdin's projections, Cl1's p orbital along the axis of Vzz holds 1.64 electrons, and the two across it 1.90 each on average; Cl2's p orbital along the axis of Vzz holds 1.62 electrons, and the two across it 1.95 each on average. These counts move charge from anions to cations, so they compare only between sites with like neighbours, and to about 0.03 electron. In our tests such counts followed large changes of a gradient, but not always those of about 10%.", "The remaining notes are on the crystal's structure and ground state.", "At its size, the gap in r²SCAN+rVV10 is typically 20 to 40% too narrow, by our tests, and can be under half the real one."]}, "run_times": {"this_property": ["r²SCAN+rVV10 single point with electric field gradients (17 atoms, 75 k-points): 16 s on 4 vCPUs (AMD EPYC).", "r²SCAN+rVV10 single point (17 atoms, 75 k-points): 22 s on 4 vCPUs (AMD EPYC).", "Together these used 2.5 vCPU-minutes."]}}